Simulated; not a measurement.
{"formula": "MnAu4Zn7", "space_group": "P-1", "property": "plasma frequency and Fermi velocity", "method": {"name": "r²SCAN", "program": "The DFT code and BoltzTraP2 26.3.1", "known_error": "In our tests on 28 metals, its plasma frequencies missed the measured ones by 13% in the median and were mostly too high, most of all in the magnets Fe and FeSn, at 1.7 and 2.6 times the measured."}, "notes": ["BoltzTraP2 interpolated the bands from 14216 irreducible k-points. The sums over the Fermi surface are at 300 K, without spin–orbit coupling. The plasma frequency is Drude's, unscreened. All electrons are taken to have one mean free path λ, which isn't calculated. Correlations that make electrons heavier are left out.", "These are the figures of the magnetic order that is given, and can change much with that order.", "The remaining notes are on the crystal's structure and ground state.", "r²SCAN can give a metal moments that are too large, or that the real one lacks, and can choose the wrong order."], "structure": {"cell": {"a": 5.015, "b": 5.45, "c": 6.912, "alpha": 85.43, "beta": 77.37, "gamma": 86.63}, "sites": [["Mn", "1a", 0, 0, 0], ["Au", "2i", 0.2213, 0.5293, 0.3135], ["Au", "2i", 0.2863, 0.7827, 0.6708], ["Zn", "1c", 0, 0.5, 0], ["Zn", "2i", 0.2136, 0.0215, 0.33], ["Zn", "2i", 0.2897, 0.2755, 0.6633], ["Zn", "2i", 0.4855, 0.2384, 0.0032]], "relaxed_in": "r²SCAN", "starting_structure": "a calculated one from the Alexandria database"}, "values": {"plasma_frequency_eV": 4.12, "rms_fermi_velocity_1e5_m_per_s": 5.95, "resistivity_times_mean_free_path_1e-16_ohm_m2": 18.9, "lowest_plasma_frequency_eV": 3.67, "highest_plasma_frequency_eV": 4.6, "resistivity_times_mean_free_path_along_best_axis_1e-16_ohm_m2": 15.8, "resistivity_times_mean_free_path_along_worst_axis_1e-16_ohm_m2": 22.2}, "ground_state": {"method": "r²SCAN", "program": "dft", "energy_above_hull_meV_per_atom": 41, "magnetic_order": "antiferromagnetic"}, "notes_on_the_results": {"notes": ["The plasma frequency is 4.60 eV at 16° from c, 4.04 at 9° from [110] and 3.67 at 24° from [1−10], with a root mean square of 4.12. On their own k-mesh, these sums have 0.28 states per eV and atom at the Fermi level.", "The resistivity times λ is 15.8 × 10⁻¹⁶ Ω m² at 13° from c, 19.8 at 4° from [110] and 22.2 at 18° from [1−10], with a harmonic mean of 18.9."]}, "run_times": {"this_property": ["r²SCAN single point with band energies, 64 runs (24 atoms, 280 k-points, spin-polarised): from 1.8 min (bands at 416 k-points) to 7.5 min (bands at 431 k-points) on 16 vCPUs, summing to 3.3 h.", "BoltzTraP2, band interpolation and Boltzmann transport, 4 runs (24 atoms, 14 bands): from 4 s (101 irreducible k-points) to 34 s (2,356 irreducible k-points) on 4 vCPUs (AMD EPYC), summing to 50 s.", "BoltzTraP2, band interpolation and Boltzmann transport, 2 runs (24 atoms, 14 bands): 1.8 min (6,656 irreducible k-points) and 11 min (14,216 irreducible k-points) on 32 vCPUs.", "Together these used 59 vCPU-hours."]}}